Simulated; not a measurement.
{"series": "on several surfaces: first AlMe₂(OiPr) monomer binds at X–H and loses Me as CH₄; and in this step the radical NH₂ takes a hydrogen from the grafted group's OiPr", "what_changes": "the surface", "about": "These values are gathered from the members' own records, and the series may have further members that aren't given here. A pair of members is compared in the methods that have both. The methods disagree on it if two put it in opposite orders, each by more than any stated margin, and it's otherwise too close to tell if one is within that margin. Signs are counted likewise. A percentage is null where the mean size is within the margin. Agreement between methods doesn't show that they're right.", "quantities": [{"quantity": "the reaction energy, in eV", "methods_and_checks": ["Plane-wave PAW DFT on slabs in VASP 6.6.1, with no zero-point terms. A learned potential proposed the structures, r²SCAN+rVV10 converged them, and any other method is a single point on those. This sort of step hasn't been checked against measurements. Where 17 of our saddles' energies from the gas were set against experiments, mostly for small molecules on silicon and metals, r²SCAN+rVV10 was off by 0.38 eV on average (70% of their mean size), and too low in 16. On the same structures the error was 0.30 eV (55%) in rev-vdW-DF2, 0.28 eV (51%) in RPBE. These checks, and any counts of repeated searches, are from calculations in our DFT code, another code. On our DFT code's structures for 81 cases, VASP's barriers and energies differed from that code's by a mean 0.016 eV in r²SCAN+rVV10 (1.4% of their mean size), by 0.009 eV or less in HSE06-D3(BJ) and RPBE (under 1%), and by 0.031 eV in rev-vdW-DF2 (3%). In the 38 quickest of 64 cases that were repeated whole, r²SCAN+rVV10's values differed by a median 0.013 eV (1%). But three of those searches ended with another path or site, and had values up to fourfold, or 1.5 eV, apart. RPBE has no dispersion term, so can put a state that dispersion binds, as it does a large adsorbed molecule, far too high. The methods' agreement is therefore also counted without it."], "members": [{"member": "AlN(10-10), with one NH₂ on each top Al and one H on each top N", "note": "Its radical was aimed by rule, with no wider search.", "r²SCAN+rVV10": -0.78, "HSE06-D3(BJ)": -0.8, "rev-vdW-DF2": -0.87, "RPBE": -0.88}, {"member": "α-cristobalite SiO₂(101) with 4.9 single silanols per nm²", "note": "Its own record lists a doubt. Its radical was aimed by rule, with no wider search. It takes a hydrogen bond from an OH at the path's start and at its top saddle.", "r²SCAN+rVV10": -0.69, "HSE06-D3(BJ)": -0.71, "rev-vdW-DF2": -0.74, "RPBE": -0.76}], "agreement": {"margin": 0.03, "all methods but RPBE": {"on_each_member's_sign": {"agree": 2, "disagree": 0}, "on_each_pair's_order": {"agree": 1, "disagree": 0}}, "all methods": {"on_each_member's_sign": {"agree": 2, "disagree": 0}, "on_each_pair's_order": {"agree": 1, "disagree": 0}}, "HSE06-D3(BJ) against r²SCAN+rVV10": {"on_each_member's_sign": {"agree": 2, "disagree": 0}, "on_each_pair's_order": {"agree": 1, "disagree": 0}, "mean_difference": -0.02, "mean_absolute_difference_as_percent_of_the_mean_size": 2.7, "mean_absolute_difference_in_changes_between_members_as_percent_of_their_mean_size": 0.0}, "rev-vdW-DF2 against r²SCAN+rVV10": {"on_each_member's_sign": {"agree": 2, "disagree": 0}, "on_each_pair's_order": {"agree": 1, "disagree": 0}, "mean_difference": -0.07, "mean_absolute_difference_as_percent_of_the_mean_size": 9.5, "mean_absolute_difference_in_changes_between_members_as_percent_of_their_mean_size": 44.4}, "RPBE against r²SCAN+rVV10": {"on_each_member's_sign": {"agree": 2, "disagree": 0}, "on_each_pair's_order": {"agree": 1, "disagree": 0}, "mean_difference": -0.085, "mean_absolute_difference_as_percent_of_the_mean_size": 11.6, "mean_absolute_difference_in_changes_between_members_as_percent_of_their_mean_size": 33.3}}}]}